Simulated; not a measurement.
{"formula": "KHSi2O5", "space_group": "Pnma", "property": "relaxed structure and formation energy", "method": {"name": "r²SCAN", "program": "dft", "known_error": "On oxides and halides in our tests, it missed measured formation enthalpies by 0.07 eV per atom and volumes by 1% on average. Its competing phases and elements may have used one too. Put on one zero, their energies agreed within 0.13 meV per atom in nine of ten, but about one magnetic run in fifty ended in another state."}, "notes": ["A learned potential took the relaxation's first steps, and DFT finished it. No distortion of lower symmetry was looked for, except any that an order of spins or orbitals brings, so the crystal may be unstable against one.", "The hull is built from a list of measured and predicted phases of these elements, in the same method. Most of those were relaxed by a learned potential and then loosely by DFT, which in a few left the potential's cell as it was.", "A label such as O1 counts that element's sites, in the structure's order.", "The gap in r²SCAN is typically 20 to 30% too narrow, by our tests."], "values": {"formation_energy_eV_per_atom": -2.579, "energy_above_hull_meV_per_atom": 0, "cohesive_energy_eV_per_atom": 5.55, "band_gap_eV": 5.82, "gap_is_direct": true, "least_direct_gap_eV": 5.82, "density_g_per_cm3": 2.43, "volume_Å3_per_atom": 13.39, "magnetic_order": "none", "dimensions_of_bonding": 3, "is_polar": false, "nearest_neighbours_Å": {"H–O": 1.2, "Si–O": 1.6, "K–O": 2.8}, "neighbours": {"K": "8 O (6 at 2.80 to 2.90 and 2 at 3.49 Å) [2 more O at 3.65 Å]", "H": "2 O at 1.20 Å (180° apart)", "Si": "4 O (1 at 1.60 and 3 at 1.63 Å) [SiO₄ tetrahedron, angles 105 to 113°]", "O1": "2 Si at 1.63 Å (140° apart) and 2 K at 3.49 Å", "O2": "1 H at 1.20 Å, 1 Si at 1.60 Å and 2 K at 2.80 and 2.84 Å", "O3": "2 Si at 1.63 Å (136° apart) and 1 K at 2.90 Å"}, "shortest_distances_of_other_pairs_Å": {"Si–Si": 3.02, "K–Si": 3.74}, "lowest_mixture_of_other_formulas": [{"formula": "KHSiO3", "space_group": "Cmce", "share_of_atoms": 0.667, "formation_energy_eV_per_atom": -2.34, "structure_is_from": "the Materials Project"}, {"formula": "SiO2", "space_group": "P3_221", "share_of_atoms": 0.333, "formation_energy_eV_per_atom": -3.021, "structure_is_from": "the Materials Project"}], "energy_above_that_mixture_meV_per_atom": -12}, "measured": ["Measured on KHSi2O5 (orthorhombic): density 2.42 g/cm³ (288 K).", "Measured on K2Si4O9(H2O) (orthorhombic): density 2.417 g/cm³ (listed as specific gravity).", "Measured on KHSi2O5 (phase not stated): density 2.417 g/cm³ (288 K)."], "structure": {"cell": {"a": 12.471, "b": 8.16, "c": 4.738}, "sites": [["K", "4c", 0.0395, 0.25, 0.465], ["H", "4a", 0, 0, 0], ["Si", "8d", 0.1867, 0.5621, 0.9779], ["O", "4c", 0.3146, 0.25, 0.5967], ["O", "8d", 0.0753, 0.5077, 0.8419], ["O", "8d", 0.2152, 0.0522, 0.2505]], "relaxed_in": "r²SCAN", "before_relaxation": {"source": "a calculated one from the Materials Project", "space_group": "Pnma", "cell": {"a": 12.667, "b": 8.266, "c": 4.811}, "sites": [["K", "4c", 0.0385, 0.25, 0.463], ["H", "4a", 0, 0, 0], ["Si", "8d", 0.1867, 0.5619, 0.9741], ["O", "4c", 0.3159, 0.25, 0.588], ["O", "8d", 0.0751, 0.5058, 0.8445], ["O", "8d", 0.2165, 0.0504, 0.2465]]}}, "notes_on_the_results": {"notes": ["Through its 4 O, Si shares corners with 3 Si (Si–O–Si 136 to 140°). That count leaves out K.", "The formation energy is relative to bcc K, H₂ molecules, diamond Si and O₂ molecules.", "Another structure of this formula, one from the Materials Project in space group Pna2_1, lies 1 meV per atom below the crystal, which counts as a tie, and has nearly the same volume.", "The relaxed crystal is itself among the listed phases, one from the Materials Project, and the Materials Project or the COD lists a sample in its space group.", "No moments survive from a start with parallel spins.", "The band gap is direct, at Γ. The valence bands are as high at a point near k = (0.06, 0.04, 0.17), to within 0.01 eV. Here k is in the reciprocal axes of the conventional cell."]}, "run_times": {"relaxation_and_ground_state": ["The learned potential PET-MAD, first guess at the structure, which DFT may not use (36 atoms): 18 s on 4 vCPUs (AMD EPYC).", "r²SCAN single point, 2 runs (36 atoms): 13 s (24 k-points, spin-polarised) and 14 s (96 k-points) on 16 vCPUs (AMD EPYC).", "r²SCAN relaxation (36 atoms, 24 k-points, 7 steps): 17 s on 16 vCPUs (AMD EPYC).", "r²SCAN single point with band energies, 2 runs (36 atoms, 24 k-points): 9 s (bands at 18 k-points) and 17 s (bands at 55 k-points) on 16 vCPUs (AMD EPYC).", "Together these used 20 vCPU-minutes."]}}